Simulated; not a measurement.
{"formula": "Rh2Ge", "space_group": "Fm-3m", "property": "relaxed structure and formation energy", "method": {"name": "r²SCAN", "program": "dft", "known_error": "On alloys and other crystals with few anions or none in our tests, it missed measured formation enthalpies by 0.05 eV per atom and volumes by 1.5% on average. Its competing phases and elements may have used any of our builds. Put on one zero, their energies agreed within 0.13 meV per atom in nine of ten, but about one magnetic run in fifty ended in another state."}, "notes": ["A learned potential took the relaxation's first steps, and DFT finished it. No distortion of lower symmetry was looked for, except any that an order of spins or orbitals brings, so the crystal may be unstable against one.", "The hull is built from a list of measured and predicted phases of these elements, in the same method. Most of those were relaxed by a learned potential and then loosely by DFT, which in a few left the potential's cell as it was.", "In our tests the cohesive energies of 22 transition metals missed by 0.4 eV per atom on average, and a compound carries its elements' errors in proportion.", "The states at the Fermi level are averaged over about 0.1 eV.", "The formation energy is relative to fcc Rh and diamond Ge."], "values": {"formation_energy_eV_per_atom": -0.408, "energy_above_hull_meV_per_atom": 60, "cohesive_energy_eV_per_atom": 5.33, "band_gap_eV": 0.0, "states_at_fermi_level_per_eV_per_atom": 0.59, "unenhanced_sommerfeld_coefficient_mJ_per_K2_per_mol_of_atoms": 1.39, "density_g_per_cm3": 9.97, "volume_Å3_per_atom": 15.45, "magnetic_order": "none", "dimensions_of_bonding": 3, "is_polar": false, "nearest_neighbours_Å": {"Rh–Ge": 2.47}, "neighbours": {"Rh": "4 Ge at 2.47 Å and 6 Rh at 2.85 Å", "Ge": "8 Rh at 2.47 Å [cube]"}, "lowest_mixture_of_other_formulas": [{"formula": "Rh3Ge2", "space_group": "P-3m1", "share_of_atoms": 0.833, "formation_energy_eV_per_atom": -0.516, "structure_is_by_analogy": true}, {"formula": "Rh", "share_of_atoms": 0.167}], "energy_above_that_mixture_meV_per_atom": 22}, "measured": ["Measured on Rh2Ge (PbCl2 type, Pnma): density 11.2 g/cm³ (X-ray).", "Measured on Rh2Ge (Pnma): density 11.2 g/cm³ (theoretical).", "Measured on Rh2Ge (Pnma): density 11.2 g/cm³ (calculated from X-ray cell).", "Measured on GeRh2 (Pnma): volume 13.73 Å³/atom (diffraction)."], "structure": {"cell": {"a": 5.702}, "sites": [["Rh", "8c", 0.25, 0.25, 0.25], ["Ge", "4a", 0, 0, 0]], "relaxed_in": "r²SCAN", "before_relaxation": {"source": "a calculated one from the Alexandria database", "space_group": "Fm-3m", "cell": {"a": 5.758}, "sites": [["Rh", "8c", 0.25, 0.25, 0.25], ["Ge", "4a", 0, 0, 0]]}}, "notes_on_the_results": {"notes": ["The crystal lies 60 meV per atom above another structure of this formula, a measured one (COD 9009208) in space group Pnma. That structure has a formation energy of −0.468 eV per atom and 13.9 Å³ per atom, and is listed with 12 atoms in its primitive cell. On its own mesh of k-points, that structure's gap is zero in r²SCAN.", "No lower state came from starting with parallel spins."]}, "run_times": {"relaxation_and_ground_state": ["The learned potential PET-MAD, first guess at the structure, which DFT may not use (3 atoms): 10 s on 4 vCPUs (AMD EPYC).", "r²SCAN single point, 4 runs (3 atoms): from 4 s (6×6×6 k-mesh, spin-polarised) to 6 s (9×9×9 k-mesh, light settings) on 4 vCPUs (Intel Xeon), summing to 21 s.", "r²SCAN relaxation, 2 runs (3 atoms, 5 steps): 6 s (9×9×9 k-mesh) and 13 s (17×17×17 k-mesh) on 4 vCPUs (Intel Xeon).", "r²SCAN single point with band energies (3 atoms, 1,024 k-points, bands at 145 k-points): 10 s on 4 vCPUs (Intel Xeon).", "Together these used 4.0 vCPU-minutes."]}}